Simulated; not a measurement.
{"formula": "KTl2Sc3F12", "space_group": "R-3m", "property": "effective masses", "method": {"name": "r²SCAN without spin–orbit coupling or phonons, as the bare bands' conductivity masses, averaged over each edge's carriers at 300 K", "program": "The DFT code and BoltzTraP2 26.3.1"}, "notes": ["A carrier's mass is the harmonic mean over directions.", "The distance to the next band is the least at one k-point, among the states within 0.1 eV of the edge.", "Spin–orbit coupling on its heavy atoms can change the masses markedly.", "Values are capped at 50 mₑ. A heavier mass is only rough, and the interpolation's noise can make it far too light.", "Coordinates of k are in the reciprocal axes of the conventional cell.", "The remaining notes are on the crystal's structure and ground state.", "The gap of a halide in r²SCAN is typically 25 to 35% too narrow, by our tests."], "caution": "Some of these results are doubtful; see the notes after them.", "values": {"electron_mass_mₑ": 12, "electron_masses_by_direction_mₑ": {"in the ab plane": 8.2, "along c": "over 50"}, "electron_density_of_states_mass_mₑ": 17, "effective_density_of_conduction_states_at_300_K_per_cm3": 1.7e+21, "conduction_bottom_at": "Γ", "distance_to_the_next_conduction_band_eV": 0.0, "hole_mass_mₑ": 2.6, "hole_masses_by_direction_mₑ": {"in the ab plane": 6.8, "along c": 1.2}, "hole_density_of_states_mass_mₑ": 3.5, "effective_density_of_valence_states_at_300_K_per_cm3": 1.6e+20, "valence_top_at": "Γ", "distance_to_the_next_valence_band_eV": 0.3}, "structure": {"cell": {"a": 7.781, "c": 17.858}, "sites": [["K", "3a", 0, 0, 0], ["Tl", "6c", 0, 0, 0.3704], ["Sc", "9d", 0.5, 0, 0.5], ["F", "18h", 0.1214, 0.8786, 0.1487], ["F", "18h", 0.1414, 0.8586, 0.7246]], "relaxed_in": "r²SCAN", "starting_structure": "a calculated one from the Alexandria database"}, "ground_state": {"method": "r²SCAN", "program": "dft", "energy_above_hull_meV_per_atom": 16, "magnetic_order": "none"}, "notes_on_the_results": {"notes": ["Electrons, whose edge lies at Γ: 8.22 mₑ in the ab plane and 1200 along c, with a harmonic mean of 12.3. Their density-of-states mass, with all bands and valleys, is 16.7 mₑ. Two bands meet at the edge, to within 5 meV.", "HSE06 puts the conduction bottom at zone-boundary point k = (0.5, 0, 0.5), so the electrons' masses may differ from these.", "With spin–orbit coupling the conduction bottom is at a point near k = (0.38, 0, 1), so the electrons' masses may differ from these."], "on_the_method": {"known_error": "We have no test on bands as narrow as its electrons', whose masses depend strongly on the functional, and whose real carriers often hop as small polarons."}}, "run_times": {"this_property": ["r²SCAN single point with band energies (18 atoms, 3×3×3 k-mesh, bands at 31 k-points): 20 s on 4 vCPUs (Intel Xeon).", "r²SCAN single point with band energies, 4 runs (18 atoms, 3×3×3 k-mesh): from 6 s (bands at 77 k-points) to 19 s (bands at 320 k-points) on 16 vCPUs, summing to 53 s.", "BoltzTraP2, band interpolation and Boltzmann transport (18 atoms, 9 bands, 236 irreducible k-points): 6 s on 4 vCPUs (AMD EPYC).", "Together these used 16 vCPU-minutes."]}}